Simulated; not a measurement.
{"film": "amorphous InGaZnO₄ of low density (5.24 g/cm³)", "defect": "one added H", "method": "Plane-wave PAW DFT in VASP 6.6.1, with the potentials In_d, Ga_d_GW, Zn, O and H, at 450 eV, in a periodic amorphous cell of about 72 metal atoms, made self-consistent at the one k-point (¼, ¼, ¼). Each run begins with a rough one in PBEsol, which in a charged cell gives a BRMIX warning, as it starts from neutral atoms. Every run is a single point at a structure that r²SCAN relaxed in our DFT code, in a cell that a learned potential had quenched. A defect's structure is a minimum from a search about one site. It needn't be the lowest there, nor its charge the stable one. The cell has one defect for about 100 O, and a uniform background cancels any charge. Its O are matched to the perfect film's by the least movement, which also names any vacant site, and a distance from the defect is from the nearest of that site and its H. r²SCAN and LAK are meta-GGAs, and HSE06 is a screened hybrid. A quadrupole coupling, as NMR sees it, is C_Q = eQV_zz/h, where V_zz is the largest principal value in size of the electric field gradient at the nucleus, with the atoms at rest and no spin. η is that tensor's asymmetry, from 0 to 1, and near 1 the sign of C_Q means little. Q is 2.85783 for ²H, −25.58 for ¹⁷O, 772 for ¹¹⁵In, 107 for ⁷¹Ga and 122 for ⁶⁷Zn, in mb (Pyykkö, Mol. Phys. 116, 1328, 2018), the last good to 8%. The cores are frozen, so their polarisation is left out. The atoms described are any H, any hydroxyl's O, the nearest metal to any H on metal and, where electrons are trapped, the nearby metal or pair of metals whose spheres gain most s electrons in r²SCAN. Beside an H, those must also match the metals that hold the electrons in our DFT code. If that leaves no O or no metal, the most changed one is added, which is that within 4 Å whose 1s level the defect moves most, up or down. In, Ga and Zn count as bonded to O within 2.65, 2.35 and 2.5 Å, and to H within 2.45, 2.2 and 2.25, and H to O within 1.3.", "film's_making": "The film is modelled by 8 cubic, periodic and stoichiometric cells of 168 atoms, with no surface and no hydrogen of their own. A learned potential cooled each from a melt, at 10 K/ps from 1,900 to 700 K, in a swollen box that it then released, which left it less dense, with wider voids. r²SCAN relaxed the cells to zero pressure, though a cube keeps a shear stress of about 1 GPa, and aged them: it put a vacancy (neutral, and +2) or a proton at each O, or a hydride beside each metal atom, relaxed, undid that and relaxed again, and kept any form that was over 0.04 eV lower with no O–O or metal–metal bond. A wider search can still find lower ones. A sputtered or ALD film isn't made so, and its structure may differ.", "known_errors": "Against PySCF's r²SCAN with all electrons in 11 small molecules, the gradients at In, Ga and Zn were on average 10 to 12% too small with the usual potentials, and 2 to 4% with semicore ones, which free the next s and p shells. With either they were about 4% too small at O, and 3% too large at H. In four cells of amorphous InGaZnO₄, semicore potentials raised In's by 10%, Ga's by 9% and Zn's by 4%. No value here is corrected for that. In five defects' cells with the usual potentials, a cutoff of 600 eV or four k-points moved an element's in r²SCAN by under 1% on average. No larger cell was tried, and no second code has repeated a film.", "lab_check": "Against seven measured couplings of Zn, Ga and O in crystalline oxides and hydroxides, r²SCAN's median miss was 20%, which misses our bar of 15%, LAK's 20% and HSE06's 18%. r²SCAN's were 20 to 26% too small at three Ga, 43% at the one Zn, and up to 17% too large at three O. With semicore potentials, which we tried afterwards, its median miss was 18%. We found none at In or H, or in a film.", "series": "Quadrupole couplings: added H atoms in amorphous InGaZnO₄ of low density (5.24 g/cm³)", "cell": {"name": "cell 7, site 142", "atoms_with_no_defect": "In24 Ga24 Zn24 O96", "side_Å": 13.43, "film's_density_g/cm³": 5.24}, "charge": "+1", "hydrogen_is": "a hydroxyl", "atoms_within_4_Å_of_the_defect_or_described_below,_by_their_numbers_in_this_cell,_xyz_in_Å": "H 168: 0.00 0.00 0.00; O 138: 0.43 -0.50 -0.73; O 103: -1.12 1.17 1.20; Ga 47: -0.92 -1.24 -1.79; Zn 58: 1.85 0.66 -1.32; O 106: 1.05 2.43 -0.36; O 161: -2.41 -0.99 -0.79; O 92: 1.13 0.92 2.56; In 5: -2.97 0.46 0.64; O 86: 2.55 -1.30 1.30; Ga 38: -0.65 1.08 3.02; Ga 43: 1.61 -0.82 2.79; In 20: -0.20 3.18 1.18; O 90: 0.33 -2.24 2.70; O 115: -0.10 -3.55 0.37; Zn 48: -1.34 -2.89 1.67; Ga 44: 0.61 2.94 -2.12; O 74: -1.14 -0.53 -3.48; O 142: 3.58 0.87 -0.49; O 136: 1.59 1.64 -2.95; O 87: -1.18 2.58 -2.43; O 113: -2.83 -1.62 1.91; O 131: -0.43 -2.89 -2.52; In 4: 1.77 -3.29 1.27", "nuclei": [{"nucleus": "²H of atom 168", "is": "a hydroxyl's H", "neighbours_(and_how_many_O_each_metal_has)": "nearest O at 0.982 and 2.01 Å; its O has Ga at 1.86 Å (4 O), Zn at 1.92 Å (4 O)", "C_Q_MHz": {"r²SCAN": 0.244, "LAK": 0.243, "HSE06": 0.245}, "η": {"r²SCAN": 0.1, "LAK": 0.1, "HSE06": 0.1}}, {"nucleus": "¹⁷O of atom 138", "is": "a hydroxyl's O", "neighbours_(and_how_many_O_each_metal_has)": "Ga at 1.86 Å (4 O), Zn at 1.92 Å (4 O); H at 0.982 Å", "from_the_defect_Å": 0.98, "in_the_perfect_film": "Ga at 1.85 Å (5 O), Zn at 1.85 Å (4 O), In at 2.11 Å (5 O)", "moved_from_there_Å": 0.68, "in_the_perfect_film_in_r²SCAN": {"C_Q_MHz": 5.17, "η": 0.33}, "C_Q_MHz": {"r²SCAN": 6.72, "LAK": 6.52, "HSE06": 6.84}, "η": {"r²SCAN": 0.77, "LAK": 0.88, "HSE06": 0.75}}, {"nucleus": "⁷¹Ga of atom 47", "is": "the most changed metal within 4 Å", "neighbours": "O at 1.81, 1.85, 1.86 and 1.87 Å; nearest metal Zn at 2.99 Å", "from_the_defect_Å": 2.36, "in_the_perfect_film": "O at 1.84, 1.85, 1.92, 1.95 and 2.33 Å; nearest metal Zn at 3.01 Å", "moved_from_there_Å": 0.34, "in_the_perfect_film_in_r²SCAN": {"C_Q_MHz": 18.9, "η": 0.55}, "C_Q_MHz": {"r²SCAN": -14.3, "LAK": -14.4, "HSE06": -15.0}, "η": {"r²SCAN": 0.77, "LAK": 0.75, "HSE06": 0.77}}], "other_atoms_within_4_Å": {"columns": "the atom (and its neighbours), its distance from the defect in Å, C_Q in MHz in the perfect film in r²SCAN, the same here in r²SCAN, LAK and HSE06, and η here in r²SCAN", "rows": ["O 103 (In2Ga) 2.01 5.71 4.24 3.96 4.41 0.24", "Zn 58 (4 O) 2.36 27.9 33.8 34.3 34.2 0.05", "O 106 (InGaZn2) 2.67 2.39 2.90 2.70 3.03 0.50", "O 161 (InGaZn) 2.72 5.71 4.83 4.46 5.05 0.80", "O 92 (InGa2) 2.95 4.77 4.67 4.38 4.86 0.23", "In 5 (6 O) 3.08 194 -198 -198 -209 0.86", "O 86 (InGa2) 3.15 4.81 5.33 5.02 5.54 0.35", "Ga 38 (4 O) 3.27 -17.3 -18.3 -18.5 -19.2 0.70", "Ga 43 (4 O) 3.33 20.0 24.3 24.3 25.0 0.46", "In 20 (6 O) 3.39 140 185 184 195 0.50", "O 90 (In2GaZn) 3.52 4.89 2.78 2.55 2.98 0.52", "O 115 (In2Zn, was In2GaZn) 3.57 -2.40 5.07 4.58 5.30 0.13", "Zn 48 (4 O) 3.60 20.7 22.6 22.9 -23.2 0.96", "Ga 44 (4 O) 3.67 -12.4 -12.2 -12.1 -12.6 0.91", "O 74 (In2Ga) 3.70 4.95 4.94 4.58 5.20 0.29", "O 142 (Ga2Zn2) 3.72 3.12 3.71 3.40 3.85 0.28", "O 136 (GaZn2) 3.73 3.59 3.84 3.60 4.01 0.36", "O 87 (InGa2) 3.73 5.71 5.60 5.21 5.86 0.39", "O 113 (In2Zn2) 3.78 2.29 2.48 2.33 2.57 0.55", "O 131 (In2GaZn) 3.86 2.70 -2.30 -2.13 -2.40 0.90", "In 4 (5 O) 3.94 184 365 355 387 0.44"]}, "run_times": ["r²SCAN ground state, with core levels and field gradients, in VASP, 2 runs (168 to 169 atoms): 525 to 809 s each on 16 vCPUs (AMD EPYC).", "LAK ground state, with core levels and field gradients, in VASP (169 atoms): 1,109 s on 16 vCPUs (AMD EPYC).", "HSE06 ground state, with core levels and field gradients, in VASP (169 atoms): 3,106 s on 16 vCPUs (Intel Xeon)."]}